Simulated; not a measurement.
{"formula": "Mg2CdTe3", "space_group": "Cc", "property": "point defect", "of": {"defect": "interstitial H"}, "method": {"name": "r²SCAN+rVV10 supercell at one k-point, searched from several starting structures in PBEsol, corrected for its size, and set against HSE06's band edges", "program": "VASP 6.6.1, with our DFT code for the band edges and the permittivity, and pydefect 0.10.1 for the correction", "known_error": "Hydrogen's levels were 0.07 eV from measured ones on average in eight semiconductors; formation energies were 0.5 eV off for Schottky and Frenkel pairs, nearly all in halides, and a like calculation of neutral oxygen vacancies was 0.8 eV off."}, "notes": ["Charges from +1 to −1 were calculated, in a supercell of 48 atoms whose images lie 12.1 Å apart. There, at one mean-value k-point, away from Γ, VASP relaxed eleven defect structures with PBEsol, and then, with r²SCAN+rVV10, the best at each charge that the defect held. A relaxation stops, often at its first step in the second functional, once it is predicted to gain under 4 meV more in the first or 8 meV in the second, and that gain is counted. One that runs out of steps may have up to 50 meV left. The size correction (after Kumagai and Oba) uses a static permittivity of 8.1 to 8.2 by axis.", "H₂ is taken as no richer than at 1000 K and 1 bar, and all else is at 0 K.", "Only its likeliest places were calculated, so a lower one may have been missed. Only the nearest neighbours are listed, so longer bonds may be left out. HSE06 often makes so wide a gap too narrow, by a few tenths of an eV or, in the widest, by over 2 eV, so levels may lie further from one edge or both than is given, and one just inside the true gap may be missed. The edges' error also passes into the formation energies of charged states, and of those with a shallow or localised carrier.", "The remaining notes are on the crystal's structure and ground state.", "The gap in r²SCAN+rVV10 is typically 20 to 30% too narrow, by our tests.", "With spin–orbit coupling a gap in r²SCAN+rVV10 is usually too narrow, so it needn't be nearer the real one than the gap without."], "structure": {"cell": {"a": 7.914, "b": 13.713, "c": 7.921, "beta": 109.45}, "sites": [["Mg", "4a", 0, 0.0831, 0], ["Mg", "4a", 0.0017, 0.2495, 0.5001], ["Cd", "4a", 0.0016, 0.4161, 1.0007], ["Te", "4a", 0.3733, 0.0853, 0.122], ["Te", "4a", 0.3748, 0.2524, 0.6272], ["Te", "4a", 0.3806, 0.4166, 0.1272]], "relaxed_in": "r²SCAN+rVV10", "starting_structure": "a calculated one from the Alexandria database"}, "values": {"host_band_gap_eV": 2.71, "stable_charges": [1, -1], "transition_levels": [{"charges": "+1/-1", "above_valence_band_eV": 1.25, "below_conduction_band_eV": 1.46}], "formation_energy_with_fermi_level_at_valence_band_top_eV": {"+1": 0.84, "-1": 3.34}, "formation_energy_with_fermi_level_in_mid_gap_eV": 1.98, "growth_for_these_energies": {"favours_the_defect": "most", "chemical_potentials_from_elements_at_0_K_eV": {"H": -0.71}, "in_equilibrium_with": ["H₂ gas at 1000 K and 1 bar"]}}, "ground_state": {"method": "r²SCAN+rVV10", "program": "our DFT code", "energy_above_hull_meV_per_atom": 2, "magnetic_order": "none"}, "notes_on_the_results": {"notes": ["Aligned by the mean electrostatic potential, HSE06's valence-band top lies 0.26 eV below r²SCAN+rVV10's, and its conduction-band bottom 0.06 eV above r²SCAN+rVV10's, whose gap is 2.39 eV with the supercell's settings. These values leave out spin–orbit coupling, which narrows the ground state's gap by 0.26 eV. Unless it is said below, a deep level stays put while those edges move, so its depth changes by that edge's shift.", "The level (+1/−1) takes more than one electron at once (negative U), and there the charge 0 lies 0.39 eV higher with its hole self-trapped (and its self-interaction taken out).", "At a charge of +1, it has 1 Te at 1.68 Å. At a charge of −1, it has 3 Mg at 2.01 to 2.08 Å, and 3 Mg atoms have moved 0.6 to 0.7 Å towards it.", "The following capture's numbers are only for information, and aren't settled, since one of its two states is never stable. At a charge of 0 the defect can capture an electron from the conduction-band bottom, which frees 1.85 eV. The atoms then move, by 6.6 amu^½ Å in mass-weighted distance, and give 0.97 eV to phonons, so the emission peaks at 0.88 eV. Of that relaxation, 0.11 eV is the correction for the cell's size, mostly for the ions' polarisation beyond it. The motion and its forces are only those within the cell. By the forces that set off that motion, the phonons' mean energy is 25 meV, and so the Huang–Rhys factor is 38. That makes the band 0.37 eV wide at half its height in the cold, and 0.55 eV at 300 K. The two states' parabolas cross 0.20 eV up, which is the classical barrier to capture without light. Any error in HSE06's gap passes into these energies. This capture is at the level (0/−1), 0.86 eV above the valence-band top and 1.85 eV below the conduction-band bottom. That isn't among the levels above, since the state at a charge of 0 misses being stable by 0.39 eV where it comes nearest. In that state the hole traps itself. 42% of its orbital is on one H, with 34% in all on three Te nearby. The H's 3 bonds to Mg, of 2.01 to 2.08 Å, lengthen by between 0.32 and 0.46 Å.", "With the Fermi level at the valence-band top, the formation energy is 2.48 eV at a charge of 0. By these runs that charge is never stable."]}, "run_times": {"this_property": ["Our DFT code, r²SCAN single point, 2 runs (12 atoms): 36 s (3×3×3 k-mesh) and 56 s (96 k-points) on 4 vCPUs (Intel Xeon Platinum 8488C).", "Our DFT code, r²SCAN single point with band energies, 3 runs (12 atoms): from 12 s (3×3×3 k-mesh, bands at 5 k-points) to 37 s (3×3×3 k-mesh, bands at 80 k-points) on 4 vCPUs (AMD EPYC), summing to 81 s.", "Our DFT code, HSE06 single point with band energies (12 atoms, 3×3×3 k-mesh, bands at 1 k-point): 86 s on 16 vCPUs (AMD EPYC).", "Our DFT code, r²SCAN DFPT Γ-point phonons, permittivity and Born charges with their ground state (12 atoms, 36 k-points, further k-points of its own for the field's response): 77 s on 16 vCPUs (AMD EPYC).", "pydefect, finite-size charge corrections, 15 runs: 2 to 3 s each on 4 vCPUs (AMD EPYC), summing to 36 s.", "Its runs, timed or not, include those on the perfect crystal, and any on an element, but not those behind its hull of competing phases."]}}